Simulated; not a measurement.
{"formula": "Hf3Rh4Zn", "space_group": "P4/mmm", "property": "Bader charges", "method": {"name": "r²SCAN, with Bader's analysis of the density", "program": "our DFT code", "known_error": "In our tests on over 100 crystals, our DFT code's and VASP's mean charges of an element differed by 0.01 e in the median, and by about 0.3 e at most, in perchlorates, where our DFT code's match a calculation with all the electrons."}, "notes": ["Sites are numbered by element in the order of the structure's list, and are given only where an element's atoms differ by 0.05 e or more.", "A Bader charge is not an oxidation state: in a salt it's usually smaller, and in an alloy it also counts how the atoms share the space.", "Our own script averages the atoms' charges, and gives any maximum of the density on a bond between two like atoms of a non-metal or metalloid to those atoms.", "Electrons between the atoms, as in an electride, count as an atom's unless the density has a maximum there.", "The values leave out spin–orbit coupling."], "values": {"mean_charges_e": {"Hf": 1.67, "Rh": -1.31, "Zn": 0.25}, "charges_of_unlike_sites_e": {"Hf1": 1.64, "Hf2": 1.67, "Hf3": 1.71}, "mean_basin_volumes_Å3": {"Hf": 12.7, "Rh": 19.8, "Zn": 12.8}}, "structure": {"cell": {"a": 4.568, "c": 6.234}, "sites": [["Hf", "1a", 0, 0, 0], ["Hf", "1b", 0, 0, 0.5], ["Hf", "1c", 0.5, 0.5, 0], ["Rh", "4i", 0, 0.5, 0.2492], ["Zn", "1d", 0.5, 0.5, 0.5]], "relaxed_in": "r²SCAN", "starting_structure": "a calculated one from the Alexandria database"}, "ground_state": {"method": "r²SCAN", "program": "our DFT code", "energy_above_hull_meV_per_atom": 58, "magnetic_order": "none"}, "run_times": {"this_property": ["Our DFT code, r²SCAN single point with Bader charges (8 atoms, 640 k-points): 32 s on 4 vCPUs (AMD EPYC)."]}}